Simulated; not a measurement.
{"formula": "Pd2NiAl", "space_group": "I4/mmm", "property": "orbital make-up of the electronic states", "method": {"name": "r²SCAN, with Löwdin's projections of the states", "program": "our DFT code", "known_error": "In our tests on 61 crystals, our DFT code and VASP agreed within 0.05 eV on a centre and 1 point on a share nine times in ten, but another choice of orbitals often changes a share by 10 to 60% of itself, and typically moves a centre by 0.1 eV, or by 0.3 for an early metal's d and 0.7 for a metal's p."}, "notes": ["Our DFT code projects the states on free atoms' orbitals, made orthogonal by Löwdin's method, and our own script averages over energy, so counts and shares are approximate.", "A shell's centre is the mean energy of the middle 80% of its filled states, over all its element's atoms, and its marks are the means around their 10% and 90% points. Its count includes its share of the bonds, so a formally empty shell has one too.", "Energies are from the Fermi level, and states are counted down to −12 eV, or −17 for Al 3p. A shell may have gaps between its marks, so its centre is a mean and needn't be a level. Weight in a distant band can pull a mark far out, and the centre too.", "Densities of states are of both spins, and are converged to about 5%, except beside narrow peaks and in dips. Those at the Fermi level are averaged over about 0.1 eV, so beside a steep edge they take in its tail.", "The rest of the states lies in shells that aren't named, such as most elements' outer s, or in no orbital, as between the atoms. Most metals' empty p shells aren't projected on, so their neighbours' counts and shares take in part of that weight.", "The remaining notes are on the crystal's structure and ground state.", "r²SCAN can give a metal moments that are too large, or that the real one lacks, and can choose the wrong order."], "caution": "The crystal's structure or ground state is in some doubt; see the notes after the results.", "structure": {"cell": {"a": 3.982, "c": 6.748}, "sites": [["Pd", "4d", 0, 0.5, 0.25], ["Ni", "2a", 0, 0, 0], ["Al", "2b", 0, 0, 0.5]], "relaxed_in": "r²SCAN", "starting_structure": "a calculated one from the Alexandria database"}, "values": {"filled_shells": {"Pd 4d": {"electrons_per_atom": 9.4, "centre_eV": -3.58, "lower_mark_eV": -5.4, "upper_mark_eV": -1.4}, "Ni 3d": {"electrons_per_atom": 8.9, "centre_eV": -1.39, "lower_mark_eV": -3.7, "upper_mark_eV": -0.4}, "Al 3p": {"electrons_per_atom": 2.2, "centre_eV": -3.98, "lower_mark_eV": -6.4, "upper_mark_eV": -1.0}}, "states_at_the_fermi_level_per_eV_per_atom": 0.69, "mean_states_per_eV_per_atom_in_ranges_from_the_fermi_level": {"−1.5 to 0 eV": 1.41, "−0.3 to 0 eV": 0.7, "0 to 0.3 eV": 0.5, "0 to 1.5 eV": 0.38}, "shares_at_the_fermi_level_percent": {"Ni 3d": 63, "Pd 4d": 20, "Al 3p": 10, "the rest": 8}, "states_at_the_fermi_level_per_eV_per_atom_of_its_element": {"Pd 4d": 0.27, "Ni 3d": 1.73, "Al 3p": 0.26}}, "ground_state": {"method": "r²SCAN", "program": "our DFT code", "energy_above_hull_meV_per_atom": 77, "magnetic_order": "antiferromagnetic"}, "notes_on_the_results": {"notes": ["Within 1.5 eV of the Fermi level the density of states, per eV and atom and averaged over about 0.1 eV, is highest (2.44) at −0.85 eV. It stays above half of that from −1.38 to −0.43 eV. Within 1.5 eV of the Fermi level it is lowest (0.30) at the upper end of that range.", "The remaining notes are on the crystal's structure and ground state.", "In its magnetic order, a distortion strains the crystal by up to 0.2%, which is averaged out in the structure that is given."]}, "run_times": {"this_property": ["Our DFT code, r²SCAN single point with density of states (8 atoms, 448 k-points, 2,700-point k-mesh for the density of states, spin-polarised): 45 s on 16 vCPUs (AMD EPYC)."]}}